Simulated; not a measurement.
{"formula": "SrCa2Al4", "space_group": "Immm", "property": "Bader charges", "method": {"name": "r²SCAN, with Bader's analysis of the density", "program": "our DFT code", "known_error": "In our tests on over 100 crystals, our DFT code's and VASP's mean charges of an element differed by 0.01 e in the median, and by about 0.3 e at most, in perchlorates, where our DFT code's match a calculation with all the electrons."}, "notes": ["Sites are numbered by element in the order of the structure's list, and are given only where an element's atoms differ by 0.05 e or more.", "A Bader charge is not an oxidation state: in a salt it's usually smaller, and in an alloy it also counts how the atoms share the space.", "Our own script averages the atoms' charges, and gives any maximum of the density on a bond between two like atoms of a non-metal or metalloid to those atoms.", "Electrons between the atoms, as in an electride, count as an atom's unless the density has a maximum there."], "structure": {"cell": {"a": 4.18, "b": 4.567, "c": 19.992}, "sites": [["Sr", "2a", 0, 0, 0], ["Ca", "4j", 0.5, 0, 0.3089], ["Al", "4i", 0, 0, 0.4321], ["Al", "4j", 0.5, 0, 0.1396]], "relaxed_in": "r²SCAN", "starting_structure": "a calculated one from the Alexandria database"}, "values": {"mean_charges_e": {"Sr": 1.3, "Ca": 1.32, "Al": -0.98}, "charges_of_unlike_sites_e": {"Al1": -0.82, "Al2": -1.15}, "mean_basin_volumes_Å3": {"Sr": 20.0, "Ca": 16.8, "Al": 34.3}}, "ground_state": {"method": "r²SCAN", "program": "our DFT code", "energy_above_hull_meV_per_atom": 63, "magnetic_order": "none"}, "run_times": {"this_property": ["Our DFT code, r²SCAN single point with Bader charges (7 atoms, 480 k-points): 15 s on 4 vCPUs (AMD EPYC)."]}}